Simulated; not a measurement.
{"title": "Selective deposition: Hf(MeCp)₂Me₂ [dimethylbis(methylcyclopentadienyl)hafnium] on a layer of the inhibitor Hacac [acetylacetone (enol)] on bare W(110)", "layer": {"each_molecule_binds_by": "Hacac → C₅H₇O₂* + ½ H₂", "molecules_in_the_full_cell": 4, "molecules_per_nm2": 2.7, "note": "The layer is taken as given here, whether or not it would form and last at a process's temperature."}, "notation": "A star marks what is bound to the surface, and an inhibitor's group is written as its formula in square brackets.", "series": [{"series": "Selective deposition: Hf(MeCp)₂Me₂ [dimethylbis(methylcyclopentadienyl)hafnium] on a layer of Hacac [acetylacetone (enol)] on each surface", "what_changes": "the surface"}, {"series": "Selective deposition: each precursor on a layer of Hacac [acetylacetone (enol)] on bare W(110)", "what_changes": "the precursor"}, {"series": "Selective deposition: Hf(MeCp)₂Me₂ [dimethylbis(methylcyclopentadienyl)hafnium] on a layer of each inhibitor on bare W(110)", "what_changes": "the inhibitor"}], "method": {"slab": "The slab was cut from the bulk crystal, with 4 atomic layers. The lowest 2 are held at the bulk's places. Its pattern was then repeated in a wider cell. Learned potentials proposed the layer's packing. For this record DFT relaxed all but the 42 held atoms of the slab's 140 (W₈₄C₂₀H₂₈O₈), in a periodic cell of 12.94 by 12.94 Å at 118° (1.48 nm²) that is 30 Å high. Those atoms and that height are the full layer's.", "dft": "Plane-wave PAW DFT, with a cutoff of 540 eV (around which the plane waves fade out), a 2×2 mesh of k-points shifted from Γ by 0.5 and 0.5 of a step, Gaussian smearing of 0.2 eV and a dipole correction. Each gas is one molecule in a box, at the same cutoff. Structures were converged on r²SCAN+rVV10's own forces, to 0.05 eV/Å, or at worst 0.1, unless a doubt says otherwise, by our optimiser, in which a learned potential only chooses the next point. Each energy is then a single point with a search for lower electronic states, magnetic ones included. The values in optB88-vdW and rev-vdW-DF2 are such single points on r²SCAN+rVV10's structures, and not those methods' own minima or saddles.", "search": "The structures were proposed by the potential PET-MAD (PET-MAD-S 1.6, learned from r²SCAN without spin), with D3(BJ) added. For binding, the whole precursor was dropped on the layer from up to 32 starts, and the lowest were briefly annealed with the layer. A reaction's own start counts as bound too, unless the potential's way in to it has a hump that would hinder it. A lower start behind such a hump is noted, or listed as a reaction if it binds by over 1.8 eV. Each search's energies count from the lowest, in DFT, of a few forms of the layer alone, among them any lower one that it had itself made. These reactions were searched, unless a note says otherwise: the sort that is fastest on the clean face and up to two others, at the roomiest places that the layer leaves, and the likeliest of a few sorts of attack on the inhibitor. For each, the precursor was lowered into the layer from up to 32 starts, held with its bonds half made, and annealed. The lowest structures were climbed to saddles, or scanned along those bonds. Where the top was low, the precursor was also drawn back out by stages, to look for a higher point on its way in. DFT then converged the best path's top and its products, but didn't follow the path between them. A saddle has a negative curvature in DFT along the reacting bonds, and may have soft unstable motions besides. Where none was reached, the top is a structure that springs held, without the springs' energy, which can lie above or below the true saddle. Where the way in has a top too, the values are for the one whose free energy at 500 K is estimated to be higher, and each rate takes whichever is higher by its own method and temperature. A second learned potential also annealed some of the best structures, and its structure is used where DFT found that clearly lower. A lower pose or path, or another reaction altogether, may exist.", "states": "All of these are r²SCAN+rVV10's, unless a key names another method. An atom's number is its place in the cell, and a bonded neighbour is any atom within about 1.3 times the sum of the covalent radii, which at a saddle can be a mere contact. Energies count from the surface before the step, with any arriving gas far away. Atoms' moments are Hirshfeld's. The dipole is the whole cell's, and is positive where its positive end is on top. The room above a site is the mean distance to the inhibitors' nearest heavy atom from points 1.5, 3 and 4.5 Å above it, each counted up to 6 Å. Positions are those of the precursor and the atoms that hold it, with the vacuum along +z.", "rates": "Rates are by transition-state theory, from each named method's energies on r²SCAN+rVV10's structures, with a value for each temperature. The spread is the range of the methods' logarithms. rev-vdW-DF2 and optB88-vdW are close kin, so their agreement shows little. Gases are ideal, with their translation, rigid rotation, symmetry number and spin. Estimated vibrations come from a rule of ours, which turns a gas's rigid motions into soft vibrations and is fitted to calculated ones, so their prefactors are only typical ones. On 919 calculated states, most of them outside that fit, it misses the free energy's thermal part by 12% on average (about 13-fold in a rate at 280 °C), and by far more with bulky ligands, so it's shifted to match a like calculated state where there is one. For a bulky precursor that is bonded or reacting on an insulator's layer, that shift instead comes from fits of ours to how tightly its structure is held, made on about 4,000 calculated states. With each face left out in turn, they miss those states' thermal part by 5% on average (about threefold in a rate at 250 °C). They're less sure in the most crowded states, and at a top that is no saddle. On a conductor's layer the same fits are used, and are less sure, since they were made on insulators. They're corrected there by half of their mean miss on the clean face, for that precursor or else for others. Every site is taken to cover 0.2 nm², to match the calculated one, to ignore its neighbours and to trap each molecule that strikes it while it's empty. Desorption follows from that by detailed balance. “At once” marks a constant over kT/h, about 10¹³ s⁻¹, where this theory fails and no spread is given. A reaction's rate is how fast an unreacted site is converted for good, if that were its only reaction. A product can fall back until its by-product leaves, or until a further step uses it up, which is assumed to take a second. Only the time that a site spends unreacted is counted, so a rate can exceed that step's. An H atom that splits off an arriving molecule on a metal is assumed not to return. The rate includes the wait for a molecule, so it can't exceed the collisions, and methods that all reach that limit may still differ on the barrier. Tunnelling, other conformers and a weakly bound molecule's free gliding are left out, so the spread isn't the whole error. These are single steps on an ideal face, and not rates of growth."}, "known_errors": ["This method's transition states missed our check against measurements: r²SCAN+rVV10 put 18 of 19, mostly of small molecules on silicon and metals, lower against the gas than experiments do, and was off by 0.38 eV on average (76% of their mean size, or 3.7 decades in a rate at 250 °C), and rev-vdW-DF2 by 0.30 eV (59%). A second check judged r²SCAN+rVV10's mean errors by pass marks that we fixed beforehand. Its measurements are mostly of small molecules, and its desorptions mostly of weakly bound ones, near 200 K. The 55 free-energy barriers to desorption from metals were 22% off, mostly too high, which passes, but is no better than guessing one value for all (rev-vdW-DF2 was 30% off, mostly too low, and misses). Without Au and Ag r²SCAN+rVV10's error is 32%, which would miss. The 31 on bare oxides and graphite were 18% off, which passes (rev-vdW-DF2 was 29% off, and misses). The 20 prefactors of desorption were 1.5 decades off, mostly too high, which only just passes, but is no better than guessing one value for all. The 16 free-energy barriers to a first reaction on metals were 26% off, mostly too low, which misses (rev-vdW-DF2 was 26% off, mostly too low, and misses). The 14 free-energy barriers to a layer's decomposition on metals were 51% off, mostly too high, which misses, and is no better than guessing one value for all (rev-vdW-DF2 was 50% off, and misses). The worst was four times too high, in a perfect layer that left its fragments no free site, and 3 more layers gave no value. The 10 chances that a precursor reacts at a collision were 4.2 decades off, too high in 8, which misses, and is no better than guessing one value for all (rev-vdW-DF2 was 4.0 decades off, too high in 8, and misses). About half of those references are our estimates from the dose that saturates a face, whereas the calculation is for its best site. The 12 chances that H₂ or CH₄ reacts at a collision with a metal were 1.6 decades off, too high in 12, which passes (rev-vdW-DF2 was 1.0 decades off, too high in 10, and passes). The 43 full layers' densities were 27% off, which misses. On metals the outcome was right for 42 of 43 molecules that react on heating, and 18 of 27 that leave whole, which misses. Another 5 of its slowest cases hadn't ended. No rate was checked for a precursor of Mo, Ru or Hf, on a native oxide, or for any precursor on a layer.", "The layer is one packing in a small periodic cell, on an ideal slab, and a missing molecule repeats in every cell. A real layer has a range of gaps, and boundaries and dirt, and can spread aside to make room. A co-reactant can also change it, as by hydrolysing a silane's remaining ligands. So these numbers don't say whether a real film grows. No barrier in a layer has been checked against a measurement.", "Forty cases on layers were searched again, from another seed and with twice the effort. In r²SCAN+rVV10, 76 bound states moved by 0.06 eV on average (5% of the binding), and three were lower by 0.2 to 0.9 eV. 126 reactions' tops moved by 0.15 eV (13% of their mean distance from the gas's level): 12 were lower by 0.2 to 1.3 eV, and 14 higher by 0.2 to 1.0. So the fastest rate at 250 °C moved over a hundredfold on 17 of 75 faces. Both searches share their potentials and their rules for sites, and can miss the same path.", "Outside the rates, energies are electronic ones, extrapolated to no smearing, with no zero-point, thermal or entropy terms and no spin–orbit coupling. They hold for this slab and coverage, and the slab's size wasn't varied for this case.", "These are calculated steps on ideal slabs, and no forecast of whether or where a film grows, even where the methods agree. A rule that we built on such steps called 22 of 50 published cases of selective deposition rightly (44%), where always saying “no selectivity” gets 25."], "on_the_full_layer": {"the_layer_alone": {"room_above_the_roomiest_site_Å": 2.2, "work_function_eV": 3.41, "dipole_e_Å": 1.35}, "binding": {"value": {"quantity": "adsorption energy of the whole precursor, which is negative where it binds", "eV": {"r²SCAN+rVV10": -0.7, "optB88-vdW": -0.85, "rev-vdW-DF2": -0.59}, "agreement": "The slab's 3 methods with dispersion agree on the sign, and span 0.26 eV, or 37% of r²SCAN+rVV10's value."}, "held_by": "no bond or hydrogen bond, going by distances", "shortest_distances_Å": {"its H to an inhibitor's H": 2.02}, "height_of_its_Hf_above_the_undisturbed_layer's_highest_heavy_atom_Å": 3.7, "bader_charge_of_the_bound_molecule_e": 0.0}, "reactions": [{"sort": "scission of one of its C–H bonds", "equation": "Hf(MeCp)₂Me₂ → C₁₄H₁₉Hf* + H*, by C–H scission"}, {"sort": "scission of its Hf–MeCp bond", "equation": "Hf(MeCp)₂Me₂ → Hf(MeCp)Me₂* + MeCp*"}, {"sort": "an attack at the O that anchors the inhibitor, with a ligand going to the face's W", "equation": "[C₅H₇O₂]* + Hf(MeCp)₂Me₂ → Me* + [C₅H₇O₂]Hf(MeCp)₂Me*", "outcome": "DFT converged a saddle.", "doubts": ["Its way in between the inhibitors wasn't followed all the way from the gas, and may have a higher point.", "Some of these results are doubtful; see the notes after them."], "values": [{"quantity": "energy of the saddle, from the layer and the gas apart", "eV": {"r²SCAN+rVV10": 1.97, "optB88-vdW": 1.83, "rev-vdW-DF2": 2.07}, "agreement": "The slab's 3 methods with dispersion agree on the sign, and span 0.24 eV, or 12% of r²SCAN+rVV10's value."}, {"quantity": "barrier, from the bound precursor to the saddle", "eV": {"r²SCAN+rVV10": 2.67, "optB88-vdW": 2.68, "rev-vdW-DF2": 2.65}, "agreement": "The slab's 3 methods with dispersion span 0.03 eV, or 1% of r²SCAN+rVV10's value."}, {"quantity": "reaction energy with all the products on the surface, from the layer and the gas apart", "eV": {"r²SCAN+rVV10": 0.3, "optB88-vdW": 0.21, "rev-vdW-DF2": 0.44}, "agreement": "The slab's 3 methods with dispersion agree on the sign, and span 0.23 eV, or 77% of r²SCAN+rVV10's value."}], "states": [{"state": "the reaction's top", "energy_eV": 1.97, "lengths_Å": {"Hf141–O105": 2.29, "Hf141–C168": 2.78, "C168–W75": 2.76}, "height_of_its_Hf_above_the_undisturbed_layer's_highest_heavy_atom_Å": 2.0, "bonded_neighbours_Å": {"W75": "10 W at 2.72 to 3.17", "O105": "C103 1.25, Hf141 2.29", "Hf141": "O105 2.29, 12 C at 2.30 to 2.78", "C168": "H171 1.08, H169 1.08, H170 1.08, Hf141 2.78"}, "bader_charges_e": {"W75": 0.17, "O105": -1.25, "Hf141": 2.2, "C168": -0.49}, "work_function_eV": 3.23, "dipole_e_Å": 1.49}, {"state": "the products on the surface", "energy_eV": 0.3, "lengths_Å": {"Hf141–O105": 2.04, "Hf141–C168": 4.87, "C168–W75": 2.4}, "height_of_its_Hf_above_the_undisturbed_layer's_highest_heavy_atom_Å": 2.8, "bonded_neighbours_Å": {"W75": "H170 2.10, C168 2.40, 10 W at 2.63 to 3.12", "O105": "C103 1.32, Hf141 2.04", "Hf141": "O105 2.04, 11 C at 2.25 to 2.60", "C168": "H169 1.09, H171 1.11, H170 1.13, W76 2.28, W75 2.40, W72 2.54"}, "bader_charges_e": {"W75": 0.17, "O105": -1.27, "Hf141": 2.26, "C168": -0.56}, "work_function_eV": 2.65, "dipole_e_Å": 1.97}], "notes_on_the_results": {"doubts": ["Its saddle wasn't followed down to the reactants and the products."]}}], "not_searched": ["The clean face's reaction Hf(MeCp)₂Me₂ → Hf(MeCp)₂Me* + Me* wasn't searched here."], "rates": {"celsius": [150, 250, 350], "gas_pressure_Pa": 10, "log10_collisions_with_a_site_per_second": [4.1, 4.1, 4.0], "the_whole_molecule": {"vibrations": "estimated", "entropy_of_adsorption_J_per_mol_K_at_250_C_and_1_bar": -201, "desorption": {"log10_prefactor_per_second_at_250_C": 18.4, "arrhenius_activation_energy_eV_at_250_C": {"r²SCAN+rVV10": 0.58, "optB88-vdW": 0.73}, "log10_rate_constant_per_second": {"r²SCAN+rVV10": [11.4, 12.7, "at once"], "rev-vdW-DF2": [12.7, "at once", "at once"], "optB88-vdW": [9.6, 11.3, 12.4], "spread": [3.1, null, null]}}, "log10_share_of_sites_taken_if_it_did_not_react": {"r²SCAN+rVV10": [-7.3, -8.7, -9.6], "rev-vdW-DF2": [-8.6, -9.7, -10.5], "optB88-vdW": [-5.5, -7.2, -8.4], "spread": [3.1, 2.5, 2.1]}}, "reactions": [{"equation": "Hf(MeCp)₂Me₂ → C₁₄H₁₉Hf* + H*, by C–H scission"}, {"equation": "Hf(MeCp)₂Me₂ → Hf(MeCp)Me₂* + MeCp*"}, {"equation": "[C₅H₇O₂]* + Hf(MeCp)₂Me₂ → Me* + [C₅H₇O₂]Hf(MeCp)₂Me*, where the inhibitor's group is in square brackets", "vibrations": "estimated", "over_its_transition_state_from_the_bound_molecule": {"log10_prefactor_per_second_at_250_C": 10.7, "log10_rate_constant_per_second": {"r²SCAN+rVV10": [-18.7, -13.1, -9.3], "rev-vdW-DF2": [-18.5, -13.0, -9.2], "optB88-vdW": [-18.9, -13.2, -9.4], "spread": [0.4, 0.2, 0.2]}}, "log10_rate_per_site_per_second_if_it_were_the_only_reaction": {"r²SCAN+rVV10": [-26.0, -21.8, -18.9], "rev-vdW-DF2": [-27.1, -22.7, -19.7], "optB88-vdW": [-24.3, -20.5, -17.8], "spread": [2.8, 2.2, 1.9]}}]}}, "on_the_layer_with_one_molecule_missing": {"the_layer_alone": {"room_above_the_roomiest_site_Å": 3.9, "work_function_eV": 3.65, "dipole_e_Å": 1.14}, "binding": {"value": {"quantity": "adsorption energy of the whole precursor, which is negative where it binds", "eV": {"r²SCAN+rVV10": -1.54, "optB88-vdW": -1.22, "rev-vdW-DF2": -1.23}, "agreement": "The slab's 3 methods with dispersion agree on the sign, and span 0.32 eV, or 21% of r²SCAN+rVV10's value."}, "held_by": "bonding of its C to the face's W", "shortest_distances_Å": {"its C to the face's W": 2.26}, "height_of_its_Hf_above_the_undisturbed_layer's_highest_heavy_atom_Å": 1.1, "bader_charge_of_the_bound_molecule_e": -1.06}, "reactions": [{"sort": "scission of one of its C–H bonds", "equation": "Hf(MeCp)₂Me₂ → C₁₄H₁₉Hf* + H*, by C–H scission"}], "not_searched": ["No further reaction was searched, since in the learned potential the precursor reacts freely with the face itself."], "rates": {"celsius": [150, 250, 350], "gas_pressure_Pa": 10, "log10_collisions_with_a_site_per_second": [4.1, 4.1, 4.0], "the_whole_molecule": {"vibrations": "estimated", "entropy_of_adsorption_J_per_mol_K_at_250_C_and_1_bar": -236, "desorption": {"log10_prefactor_per_second_at_250_C": 20.2, "arrhenius_activation_energy_eV_at_250_C": {"r²SCAN+rVV10": 1.54, "rev-vdW-DF2": 1.23, "optB88-vdW": 1.22}, "log10_rate_constant_per_second": {"r²SCAN+rVV10": [1.8, 5.3, 7.7], "rev-vdW-DF2": [5.5, 8.3, 10.2], "optB88-vdW": [5.7, 8.5, 10.3], "spread": [3.9, 3.2, 2.6]}}, "log10_share_of_sites_taken_if_it_did_not_react": {"r²SCAN+rVV10": [0.0, -1.2, -3.6], "rev-vdW-DF2": [-1.4, -4.3, -6.2], "optB88-vdW": [-1.5, -4.4, -6.3], "spread": [1.5, 3.2, 2.7]}}, "reactions": [{"equation": "Hf(MeCp)₂Me₂ → C₁₄H₁₉Hf* + H*, by C–H scission"}]}}, "run_times": ["annealing of the layer with the learned potential PET-MAD and D3(BJ), 2 runs (126 to 140 atoms): 385 to 416 s each on 16 vCPUs (AMD EPYC).", "search for the precursor's poses on the layer with the learned potential PET-MAD and D3(BJ), 2 runs (161 to 175 atoms): 598 to 725 s each on 16 vCPUs (AMD EPYC, Intel Xeon).", "search for the precursor's reaction in the layer with the learned potential PET-MAD and D3(BJ), 4 runs (161 to 175 atoms): 1,359 to 5,064 s each on 16 vCPUs (AMD EPYC, Intel Xeon).", "r²SCAN+rVV10 relaxation of a molecule in the DFT code, with the learned potential PET-MAD choosing the steps (35 atoms): 57 s on 16 vCPUs (AMD EPYC).", "r²SCAN+rVV10 single point of a molecule in the DFT code, with a search for lower electronic states (35 atoms): 74 s on 16 vCPUs (AMD EPYC).", "r²SCAN+rVV10 relaxation, with the learned potential PET-MAD choosing the steps, 10 runs (126 to 175 atoms): 63 to 2,094 s each on 16 vCPUs (AMD EPYC, Intel Xeon).", "anneals by molecular dynamics, and relaxations with a learned potential, and not DFT, 8 runs (161 to 175 atoms): 49 to 192 s each on one shared H100.", "r²SCAN+rVV10 single point, with a search for lower electronic states, 11 runs (126 to 175 atoms): 1,097 to 4,207 s each on 16 vCPUs (AMD EPYC, Intel Xeon).", "r²SCAN+rVV10 search for a saddle in the DFT code, with the learned potential PET-MAD choosing the steps, 3 runs (161 to 175 atoms): 1,178 to 1,904 s each on 16 vCPUs (Intel Xeon).", "r²SCAN+rVV10 relaxation, with the learned potential PET-MAD choosing the steps (175 atoms): 1,211 s on 32 vCPUs (Intel Xeon).", "r²SCAN+rVV10 single point, with a search for lower electronic states (175 atoms): 1,859 s on 32 vCPUs (Intel Xeon).", "r²SCAN+rVV10 held relaxation, with the learned potential PET-MAD choosing the steps (175 atoms): 1,799 s on 16 vCPUs (Intel Xeon).", "rev-vdW-DF2 single point, with a search for lower electronic states, 9 runs (126 to 175 atoms): 496 to 2,838 s each on 16 vCPUs (AMD EPYC, Intel Xeon).", "optB88-vdW single point, with a search for lower electronic states, 9 runs (126 to 175 atoms): 586 to 2,279 s each on 16 vCPUs (AMD EPYC, Intel Xeon).", "rev-vdW-DF2 single point of a molecule in the DFT code, with a search for lower electronic states (35 atoms): 54 s on 16 vCPUs (AMD EPYC).", "optB88-vdW single point of a molecule in the DFT code, with a search for lower electronic states (35 atoms): 38 s on 16 vCPUs (AMD EPYC).", "rev-vdW-DF2 single point, with a search for lower electronic states, 2 runs (175 atoms): 400 to 884 s each on 32 vCPUs (AMD EPYC, Intel Xeon).", "optB88-vdW single point, with a search for lower electronic states, 2 runs (175 atoms): 315 to 1,301 s each on 32 vCPUs (AMD EPYC, Intel Xeon)."]}